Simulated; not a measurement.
{"formula": "RhSe2", "space_group": "Pa-3", "property": "relaxed structure and ground state", "method": {"name": "PBE0", "program": "dft", "in_general": "The crystal is relaxed with density functional theory in a plane-wave PAW code, using PBE0, a hybrid functional with a quarter of exact exchange, with spin. DFT starts from a learned potential's guess (PET-MAD or PET-OMat) where that lies near the starting structure, and from the starting structure too where the guess goes far. A few collinear magnetic orders are tried wherever a moment survives, and the relaxation keeps the starting symmetry unless such an order lowers it. All this is at 0 K, for perfectly ordered crystals, without zero-point energy, spin–orbit coupling, a Hubbard U or long-range dispersion forces. Here r²SCAN relaxes each crystal first and searches its magnetic orders. PBE0 then relaxes it again on a coarser k-mesh, and its energy is corrected to the usual mesh by the change that r²SCAN shows between the two. In HSE06, where we tested it, that leaves an error of about 2 meV per atom in an insulator, and up to 20 in a metal. Where both functionals give a crystal no moments and a gap of over 0.15 eV, and r²SCAN shows that the coarser mesh displaces its structure, that is corrected in the same way."}, "notes": ["PBE0 began from r²SCAN's result, and ran on a coarser k-mesh. Its energy is corrected to the usual mesh by the change that r²SCAN shows between the two, which in a metal leaves it uncertain by 5 to 20 meV per atom."], "structure": {"cell": {"a": 6.014}, "sites": [["Rh", "4a", 0, 0, 0], ["Se", "8c", 0.3784, 0.3784, 0.3784]], "relaxed_in": "PBE0", "starting_structure": "a calculated one from the Materials Project", "before_relaxation": {"space_group": "Pa-3", "cell": {"a": 6.05}, "sites": [["Rh", "4a", 0, 0, 0], ["Se", "8c", 0.3773, 0.3773, 0.3773]]}}, "values": {"volume_Å3_per_atom": 18.13, "density_g_per_cm3": 7.97, "formation_energy_eV_per_atom": -0.516, "band_gap_eV": 0.0, "magnetic_order": "ferromagnetic", "net_spin_moment_μB_per_formula_unit": 0.78, "largest_atomic_spin_moment_μB": 0.55}, "notes_on_the_results": {"notes": ["Relaxed RhSe₂: space group Pa-3, 12 atoms in the primitive cell, 18.13 Å³ per atom, 7.97 g/cm³", "Neighbours: Rh has 6 Se at 2.50 Å [RhSe₆ octahedron, angles 85 to 95°]. Se has 3 Rh at 2.50 Å and 1 Se at 2.53 Å.", "Formation energy: −0.516 eV per atom, from fcc Rh (space group Fm-3m) and trigonal Se (space group P3_121).", "Magnetism: ferromagnetic, with a net moment of 0.78 μB per formula unit (μ₀M = 0.167 T). The moments within atomic spheres, whose radii are about 0.4 of each atom's shortest bond and so grow with it, are Rh 0.55, Se 0.06 μB. r²SCAN gives smaller moments or none. These came from a start with parallel high spins in PBE0, which ended 14 meV per atom below its run from r²SCAN's state, before any atom moved. Opposed spins of that size weren't tried, so they may lie lower.", "The d or f electrons can settle in several states. Started from orbitals that a U had ordered, they end 14 meV per atom lower than from the usual start, before PBE0 moves any atom, and that state is given. The U itself isn't in the result. In a metal so small a difference may come from the coarse k-mesh, so the other state may be the lower.", "r²SCAN had relaxed the crystal to 18.45 Å³ per atom.", "Band gap (PBE0): none, so it is a metal."]}, "run_times": {"this_calculation": ["r²SCAN single point, 10 runs (12 atoms): from 4 s (54 k-points) to 15 s (128 k-points, spin-polarised, light settings) on 4 vCPUs (AMD EPYC), summing to 87 s.", "r²SCAN single point, 6 runs (spin-polarised): from 7 s (12 atoms, 128 k-points, light settings) to 20 s (24 atoms, 64 k-points, light settings) on 16 vCPUs, summing to 69 s.", "r²SCAN relaxation (12 atoms, 250 k-points, 4 steps): 7 s on 16 vCPUs (Intel Xeon).", "r²SCAN+U single point, 15 runs (12 atoms): from 5 s (3×3×3 k-mesh, spin-polarised, light settings) to 17 s (54 k-points, spin-polarised) on 4 vCPUs (AMD EPYC), summing to 2.7 min.", "r²SCAN+U single point, 7 runs (spin-polarised): from 8 s (12 atoms, 432 k-points) to 3.6 min (24 atoms, 216 k-points) on 16 vCPUs, summing to 7.2 min.", "r²SCAN+U search for the lowest filling of the orbitals, 2 runs (12 atoms, 3×3×3 k-mesh, spin-polarised, light settings): 6 to 14 s each on 4 vCPUs (AMD EPYC).", "r²SCAN+U single point (24 atoms, 196 k-points, spin-polarised): 2.9 min on 32 vCPUs (AMD EPYC).", "PBE0 single point, 4 runs (12 atoms, 54 k-points): from 37 s to 2.2 min (spin-polarised) on 16 vCPUs, summing to 5.6 min.", "PBEsol+U single point (12 atoms, 3×3×3 k-mesh, spin-polarised): 7 s on 4 vCPUs (AMD EPYC).", "PBE0 relaxation, 2 runs (12 atoms, 54 k-points): 2.3 min (5 steps) and 9.8 min (spin-polarised, 4 steps) on 16 vCPUs.", "Together these used 8.8 vCPU-hours."]}}